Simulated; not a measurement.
{"formula": "Y2O3", "space_group": "Ia-3", "property": "relaxed structure and ground state", "method": {"name": "PBE", "program": "VASP 6.6.1", "in_general": "The crystal is relaxed with density functional theory in VASP, a plane-wave PAW code, using PBE, a GGA functional, with spin. DFT starts from a learned potential's guess (PET-MAD or PET-OMat) where that lies near the starting structure, and from the starting structure too where the guess goes far. A few collinear magnetic orders are tried wherever a moment survives, and the relaxation keeps the starting symmetry unless such an order lowers it. All this is at 0 K, for perfectly ordered crystals, without zero-point energy, spin–orbit coupling, a Hubbard U or long-range dispersion forces. VASP gives the energies, forces and stresses, and our own optimiser moves the atoms and the cell, with the stress corrected for the finite cutoff."}, "values": {"volume_Å3_per_atom": 15.14, "density_g_per_cm3": 4.95, "formation_energy_eV_per_atom": -3.582, "band_gap_eV": 4.16, "least_direct_gap_eV": 4.18, "magnetic_order": "none"}, "structure": {"cell": {"a": 10.66}, "sites": [["Y", "8a", 0, 0, 0], ["Y", "24d", 0.2838, 0, 0.25], ["O", "48e", 0.098, 0.1406, 0.6302]], "relaxed_in": "PBE", "starting_structure": "a measured one from the Crystallography Open Database", "before_relaxation": {"space_group": "Ia-3", "cell": {"a": 10.604}, "sites": [["Y", "8a", 0, 0, 0], ["Y", "24d", 0.2824, 0, 0.25], ["O", "48e", 0.0985, 0.1405, 0.6306]]}}, "measured": ["Measured at 295 K: a = 10.604 Å (Ferreira et al., Journal of Synchrotron Radiation, 2005; COD 1513300). The relaxed volume is 1.6% larger. In the measured cell, the relaxed fractional coordinates put every atom within 0.02 Å of its measured place."], "notes_on_the_results": {"notes": ["Relaxed Y₂O₃: space group Ia-3, 40 atoms in the primitive cell, 15.14 Å³ per atom, 4.95 g/cm³", "Neighbours: Y1 has 6 O at 2.29 Å [YO₆ octahedron, angles 80 to 100°]. Y2 has 6 O (2 at 2.27, 2 at 2.28 and 2 at 2.34 Å). O has 4 Y at 2.27 to 2.34 Å. The shortest Y–Y distance is 3.52 Å.", "Formation energy: −3.582 eV per atom, from hcp Y (space group P6_3/mmc) and O₂ molecules.", "Magnetism: no moments survive from a start with parallel spins.", "Band gap (PBE): 4.16 eV, indirect, from a point near k = (0.5, 0, 0) to Γ. At their nearest, the two edges' k-points lie 0.29 Å⁻¹ apart. The least direct gap is 4.18 eV, at Γ. Here k is in the reciprocal axes of the conventional cell."]}, "run_times": {"this_calculation": ["The learned potential PET-MAD, first guess at the structure, which DFT may not use (40 atoms): 13 s on 4 vCPUs (AMD EPYC).", "VASP, PBE single point, 2 runs (40 atoms): 4.2 min (2×2×2 k-mesh, spin-polarised, light settings) and 8.6 min (32 k-points) on 32 vCPUs (AMD EPYC).", "The learned potential PET-OMat, finite-difference Hessian to precondition DFT's relaxation (40 atoms): 10 s on 4 vCPUs (Intel Xeon).", "VASP, PBE relaxation (40 atoms, 2×2×2 k-mesh, 4 steps): 10 min on 32 vCPUs (AMD EPYC).", "VASP, PBE single point with band energies (40 atoms, 3×3×3 k-mesh, bands at 38 k-points): 16 min on 32 vCPUs (AMD EPYC).", "Together these used 21 vCPU-hours."]}}